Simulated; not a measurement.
{"formula": "CeGdS3", "space_group": "Pnma", "property": "orbital make-up of the electronic states", "method": {"name": "r²SCAN, with Löwdin's projections of the states", "program": "our DFT code", "known_error": "In our tests on 61 crystals, our DFT code and VASP agreed within 0.05 eV on a centre and 1 point on a share nine times in ten, but another choice of orbitals often changes a share by 10 to 60% of itself, and typically moves a centre by 0.1 eV, or by 0.3 for an early metal's d and 0.7 for a metal's p."}, "notes": ["Our DFT code projects the states on free atoms' orbitals, made orthogonal by Löwdin's method, and our own script averages over energy, so counts and shares are approximate.", "A shell's centre is the mean energy of the middle 80% of its filled states, over all its element's atoms, and its marks are the means around their 10% and 90% points. Its count includes its share of the bonds, so a formally empty shell has one too.", "r²SCAN puts Gd's filled 4f states about 3 eV too high, and its empty ones too low.", "The shares of the highest filled and the lowest empty state are means over any states that are degenerate with them. Those within 0.3 eV can differ, since a flatter band nearby can outweigh that state.", "The rest of the states lies in shells that aren't named, such as most elements' outer s, or in no orbital, as between the atoms. Most metals' empty p shells aren't projected on, so their neighbours' counts and shares take in part of that weight.", "The d shells of Ce and Gd are wide enough to take in part of the neighbours' states, so their weight in the filled states can be too high.", "These states are calculated without spin–orbit coupling, which would split Ce 4f and Gd 4f.", "The remaining notes are on the crystal's structure and ground state.", "r²SCAN leaves the 4f electron of trivalent Ce at the Fermi level, which can make an insulator a metal. A partly filled 4f shell has several states in r²SCAN, and a calculation can end in one that is up to 0.1 eV per atom above the lowest.", "Beside the open 4f shell of trivalent Ce, Eu or Yb, the gap in r²SCAN usually opens at the 4f levels, and was 4 to 8 times too narrow in our tests on five oxides.", "r²SCAN can choose the wrong magnetic order, or give one to a crystal that really has none."], "caution": "The crystal's structure or ground state is in some doubt; see the notes after the results.", "structure": {"cell": {"a": 7.455, "b": 4.034, "c": 15.486}, "sites": [["Ce", "4c", 0.1423, 0.25, 0.202], ["Gd", "4c", 0.2676, 0.25, 0.9564], ["S", "4c", 0.012, 0.25, 0.3945], ["S", "4c", 0.1498, 0.25, 0.7829], ["S", "4c", 0.3734, 0.25, 0.5636]], "relaxed_in": "r²SCAN", "starting_structure": "a guess, made by putting other elements into another crystal's structure, and relaxing or resizing it with learned potentials"}, "values": {"filled_shells": {"Ce 5d": {"electrons_per_atom": 1.8, "centre_eV": null, "lower_mark_eV": null, "upper_mark_eV": -2.2}, "Ce 4f": {"electrons_per_atom": 1.2, "centre_eV": -0.36, "lower_mark_eV": -2.6, "upper_mark_eV": 0.0}, "Gd 5d": {"electrons_per_atom": 1.8, "centre_eV": null, "lower_mark_eV": null, "upper_mark_eV": -2.0}, "Gd 4f": {"electrons_per_atom": 7.1, "centre_eV": -5.29, "lower_mark_eV": -5.3, "upper_mark_eV": -5.2}, "S 3p": {"electrons_per_atom": 4.6, "centre_eV": -3.06, "lower_mark_eV": -4.5, "upper_mark_eV": -1.7}}, "shares_within_0.3_eV_of_the_valence_band_top_percent": {"Ce 4f": 95, "Ce 5d": 2, "S 3p": 2, "Gd 5d": 1, "the rest": 1}, "shares_within_0.3_eV_of_the_conduction_band_bottom_percent": {"Ce 5d": 37, "Ce 4f": 29, "Gd 5d": 21, "S 3p": 6, "Gd 4f": 1, "the rest": 6}, "shares_of_the_highest_filled_state_percent": {"Ce 4f": 96, "S 3p": 3}, "shares_of_the_lowest_empty_state_percent": {"Ce 5d": 52, "Gd 5d": 28, "Ce 4f": 6, "S 3p": 4, "Gd 4f": 1, "the rest": 8}, "other_spins_edge_below_the_valence_band_top_eV": 1.07, "other_spins_edge_above_the_conduction_band_bottom_eV": 0.06, "top_and_bottom_have_opposite_spins": true}, "ground_state": {"method": "r²SCAN", "program": "our DFT code", "energy_above_hull_meV_per_atom": 0, "magnetic_order": "ferrimagnetic", "kind_of_order_is_decided_in_this_method": false}, "notes_on_the_results": {"notes": ["Part of Ce 5d lies far down, among the s bands, which pull its lower mark down to −12.5 eV, and can pull its centre too, which comes out at −4.43 eV, so neither is given as a value.", "Part of Gd 5d lies far down, among the s bands, which pull its lower mark down to −12.6 eV, and can pull its centre too, which comes out at −4.32 eV, so neither is given as a value.", "Energies are from the valence-band top, and states are counted down to −12 eV, or −17 for Ce 5d, Gd 5d and S 3p. A shell may have gaps between its marks, so its centre is a mean and needn't be a level. Weight in a distant band can pull a mark far out, and the centre too.", "The remaining notes are on the crystal's structure and ground state.", "Learned potentials relaxed some other structures of this formula and put them higher, and DFT didn't calculate them, so one may still be lower.", "The magnetic order is undecided, since the lowest states are too close to rank with confidence.", "A distortion to a lower symmetry shifts atoms by up to 0.02 Å, which is averaged out in the structure that is given."]}, "run_times": {"this_property": ["Our DFT code, r²SCAN single point with density of states, with its SCF unconverged (40 atoms, 48 k-points, 224-point k-mesh for the density of states, spin-polarised): 47 min on 16 vCPUs (Intel Xeon).", "Our DFT code, r²SCAN single point with density of states (40 atoms, 48 k-points, 224-point k-mesh for the density of states, spin-polarised): 42 min on 32 vCPUs (Intel Xeon).", "Together these used 35 vCPU-hours."]}}